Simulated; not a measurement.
{"formula": "ScHf2Rh2", "space_group": "Cmcm", "property": "optical response and colour of a metal", "method": {"name": "r²SCAN", "program": "dft", "known_error": "In our tests on 21 metals, its reflectance near 633 nm missed the measured one by 4 percentage points in the median, but by 19 to 28 in copper, TiN and AuAl₂, and in an earlier test by 38 in VN."}, "notes": ["The spectrum is that of independent particles, without local fields or spin–orbit coupling. The free electrons' damping isn't calculated, but taken as 0.1 eV. The transitions between bands are smeared by 0.1 eV, and their lifetimes, which would smooth peaks and dips, are left out.", "A reflectance is a flat surface's at normal incidence, and the colour is that of its mirror reflection in daylight. They and ε are means over polarisations. The film is free-standing and has that mean ε, and the sunlight is AM1.5G. The sphere is far smaller than the wavelength, and a value for a range is a mean over photon energy.", "The lowest plasmon is taken as the first energy at which ε₁ rises through zero with an ε₂ under 2, or under 5 if that zero is sharp. The strongest peak of energy loss can lie far higher. Over 8 eV ε₁ often grazes zero, so the plasmon can be many eV wide, and another zero could have counted. Its energy hasn't been tested against measurement."], "structure": {"cell": {"a": 3.323, "b": 23.248, "c": 4.67}, "sites": [["Sc", "4c", 0, 0.1447, 0.25], ["Hf", "4c", 0, 0.762, 0.25], ["Hf", "4c", 0, 0.9511, 0.25], ["Rh", "4c", 0, 0.3577, 0.25], ["Rh", "4c", 0, 0.5455, 0.25]], "relaxed_in": "r²SCAN", "starting_structure": "a calculated one from the Alexandria database"}, "values": {"unscreened_plasma_energy_of_free_electrons_eV": 3.89, "least_unscreened_plasma_energy_over_polarisations_eV": 2.08, "polarisation_of_plasmon_and_onset": "along a", "lowest_plasmon_eV": 13.06, "interband_onset_eV": null, "reflectance_percent": {"450 nm": 42, "550 nm": 48, "633 nm": 54, "650 nm": 55}, "permittivity_at_633_nm": {"ε1": -3.5, "ε2": 15}, "interband_ε2": {"0.5 eV": 79, "0.75 eV": 59, "1 eV": 45, "1.25 eV": 33, "1.5 eV": 23, "2 eV": 15, "3 eV": 10, "5 eV": 12}, "plasmonic_quality_−ε1/ε2_at_633_nm": 0.22, "colour_CIELAB": {"L*": 75, "a*": 2, "b*": 7, "C*": 8}, "sunlight_absorbed_by_an_opaque_piece_percent": 41, "daylight_through_a_10_nm_film_percent": 32, "width_of_hyperbolic_range_eV": 0.0, "absorption_of_a_small_sphere_in_water_um2_per_um3": {"400 to 700 nm": 19, "700 to 1350 nm": 5.2}, "mean_interband_ε2_from_800_to_2500_nm": 46}, "ground_state": {"method": "r²SCAN", "program": "dft", "energy_above_hull_meV_per_atom": 57, "magnetic_order": "none"}, "notes_on_the_results": {"notes": ["The free electrons' plasma energy is 3.89 eV (5.2 along a, 2.1 along b and 3.7 along c). The plasmon is given for light polarised along a, where the crystal conducts best. That polarisation's ε₁ first rises through zero at 2.52 eV, but with an ε₂ of 11 that is too damped to count as a plasmon. The lowest zero that is sharp, or has little loss, is the plasmon at 13.06 eV.", "Up to 8 eV, the mean ε₂ of the transitions between bands has a local peak of 16 at 4.2 eV. For light polarised along a, the ε₂ of the transitions between bands is already over 1 at 0.3 eV, the lowest energy that is looked at, so no onset is given. A clear window, in which it stays under 1 just above the plasmon, is looked for only where the plasmon lies under 5 eV.", "At 633 nm, depending on the polarisation, it reflects 53% along a, 52% along b and 58% along c, a contrast of 6 points.", "The absorption of a small sphere of it in water has no strong, clear peak between 0.5 and 5 eV, but rises to 46 μm² per μm³ by 5 eV. The sphere's plasmon needs ε₁ near −3.5 and a small ε₂.", "From 2.21 eV to 2.89 eV, ε₁ is negative for one polarisation and positive for another, and that is the widest of several such stretches. But to count as hyperbolic it has to be larger in size than ε₂ in both, and no such range is 0.05 eV wide. Within that stretch it comes nearest at 2.37 eV, where ε is −0.81 + 12i along a, 1.4 + 12i along b and −1.6 + 14i along c."]}, "run_times": {"this_property": ["r²SCAN single point with independent-particle optics (10 atoms, 405 k-points, 206 bands, k·p interpolation between the k-points): 3.0 min on 4 vCPUs (AMD EPYC)."]}}